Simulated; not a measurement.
{"material": "amorphous SiO₂/largely crystalline HfO₂ with an oxide layer of 50% Li and 50% Sc", "family": "dipole layers between amorphous silica and largely crystalline hafnia", "design": {"dopant": "Sc", "codopant": "Li", "share": 50}, "added_cations_1e14_per_cm2": {"Li": 3.63, "Sc": 3.63}, "method": "Learned potentials made this structure. NEP89 quenched the two films, and PET-MAD relaxed them, and then, with every mass set to 25 u, melted the middle of the stack at 5000 K, held it at 3200 K for 4.5 ps, cooled it to 1400 K in 9 ps and then to 100 K, and relaxed it. r²SCAN at 500 eV (PAW, Γ point, dipole correction) then relaxed it for up to 12 steps, towards 0.12 eV/Å. Atoms tagged 0 stayed where the potentials put them, and those tagged 2 moved as one body. The undoped stacks' and crystalline oxides' values were calculated beforehand in the DFT code, with the same PAW files. A threshold shift is the vacuum step of a blank, which is the same stack with a layer of HfO₂, less this stack's.", "check_against_measurements": "This method missed its check: for six elements, differences between mean shifts were 0.32 V off, where 0.25 was allowed and predicting no change gives 0.44. That supports a large change's direction, and not its size. The other quantities are unchecked. No measured shift was compared for Li. Measured with Sc alone, in other stacks: −0.05 V for a whole film of its oxide, with fixed charge taken out (Adachi et al., ECS Transactions 11(4), 157, 2007).", "limits": "There is no silicon channel, gate metal or fixed charge, and the layer was put at the interface by hand. The potentials have no explicit long-range electrostatics. PET-MAD's energies favour large dipoles more than r²SCAN's do, so it probably exaggerates differences between layers. The slab's free faces can set its gap. The melt's height is fixed by an assumed volume for each oxide, which the added thickness mostly repeats.", "note": "This is one small glass. Its step scatters from glass to glass by 0.6 to 1.2 V, depending on the layer, so only the mean of many is a prediction. A state's shares are as the DFT code divides it among the atoms, and another division would give other shares.", "zero_of_the_shifts": "The blank only adds HfO₂ to HfO₂, which should shift nothing, yet its vacuum step lies 0.26 ± 0.05 V from that of the stack with no layer, for an unknown cause. So the zero of these shifts is unsure by about that much, and those from the blank were mostly more negative than the measured ones.", "threshold_shift_of_all_cells_V": {"mean": -0.654, "standard_error": 0.082, "cells": 128, "mean_from_the_stack_with_no_layer": -0.389}, "r2SCAN": {"vacuum_step_hafnia_less_silica_eV": -1.637, "slab_gap_eV": 4.124, "highest_filled_state_shares": {"O": 0.94, "Si": 0.01, "Hf": 0.02, "Sc": 0.03, "Li": 0.01}, "lowest_empty_state_shares": {"O": 0.4, "Si": 0.0, "Hf": 0.59, "Sc": 0.01, "Li": 0.0}, "threshold_shift_V": 0.87, "largest_force_left_eV_per_angstrom": 0.109, "dopants": {"Li": {"effective_coordination_number": 2.99, "oxygen_bond_angstrom": 1.894, "share_of_its_oxygens_on_Si": 0.64, "share_of_its_oxygens_on_Hf": 0.55}, "Sc": {"effective_coordination_number": 4.43, "oxygen_bond_angstrom": 2.05, "share_of_its_oxygens_on_Si": 0.47, "share_of_its_oxygens_on_Hf": 0.67}}, "Si_O_Si_bridges": 39, "oxygens_on_one_Si": 19, "O_O_bonds": 0}, "structure_from_the_learned_potentials": {"cell_angstrom": [10.5, 10.5, 28.0], "elements": "O Si Si O O Si Si O O Si O O O O O O Si Si O O O O O Si O O O O O Si O O Si Si Si O O O O O Si O Si O O Si O Si O O O O O O Si Si Si O Si O Si O O O O O Si Si Si O O O O O Hf O O O O O Hf O Hf O Hf O O O O Hf O O O O O Hf O Hf Hf O Hf O O Hf Hf O O O O Hf O O Hf O O Hf Hf O Hf Hf O Hf Hf O O O Hf O O O O Hf O Hf O O Hf Hf O O O O O O O O Sc O O Sc Li Li Li Sc O O Sc O O Li", "tags": "1000100101101101111100110000111110100111001011001001100111001011001001112222122121212212112222211222212112121122122112121111112121122112221111111111111111111111", "positions_angstrom": [[1.961, 5.191, 9.893], [0.858, 0.258, 6.478], [0.683, 7.931, 6.13], [0.767, 7.976, 7.76], [3.951, 4.595, 12.083], [5.648, 7.048, 6.384], [1.409, 3.101, 6.543], [4.004, 6.7, 10.362], [6.904, 7.275, 5.332], [0.29, 9.471, 14.297], [9.139, 2.679, 15.468], [8.52, 2.298, 8.005], [3.064, 8.515, 18.516], [1.751, 8.758, 14.347], [2.857, 6.079, 7.849], [2.888, 0.164, 11.701], [4.918, 4.815, 17.987], [6.016, 2.522, 14.25], [7.682, 7.631, 11.536], [0.371, 1.034, 11.416], [10.346, 3.455, 6.284], [1.143, 9.414, 5.596], [8.37, 0.018, 11.136], [9.934, 10.221, 11.384], [4.306, 6.373, 5.728], [8.108, 4.556, 6.784], [7.948, 8.412, 7.416], [8.141, 2.042, 5.532], [10.147, 9.41, 12.776], [7.59, 2.574, 9.353], [8.875, 5.295, 11.48], [0.976, 7.033, 17.01], [4.776, 5.848, 11.557], [8.178, 8.204, 5.796], [6.866, 10.484, 10.526], [1.36, 10.481, 8.0], [1.685, 6.778, 5.602], [2.021, 2.278, 13.122], [6.546, 9.326, 9.415], [0.061, 3.666, 10.228], [8.206, 0.493, 6.086], [6.148, 6.028, 7.532], [8.7, 3.417, 14.112], [6.993, 0.261, 7.18], [5.947, 3.499, 17.377], [1.948, 1.444, 11.703], [1.627, 2.932, 8.13], [8.802, 3.104, 6.609], [10.352, 9.4, 10.013], [5.395, 8.51, 7.114], [6.852, 3.969, 9.035], [8.336, 2.776, 10.758], [2.154, 8.179, 9.612], [9.749, 0.4, 6.6], [2.838, 5.842, 6.255], [1.558, 3.61, 9.661], [7.737, 6.221, 10.792], [6.259, 5.536, 11.021], [6.639, 9.308, 7.849], [1.596, 1.596, 5.91], [9.433, 3.786, 11.363], [2.412, 4.269, 5.97], [4.973, 6.86, 12.875], [6.587, 1.356, 9.696], [9.667, 7.594, 5.606], [8.064, 9.692, 5.091], [2.686, 6.569, 9.399], [0.899, 9.18, 8.851], [7.376, 5.182, 8.101], [8.122, 6.155, 9.176], [9.79, 3.386, 12.897], [2.378, 2.547, 10.551], [4.622, 6.549, 21.098], [4.292, 8.298, 22.909], [3.143, 10.049, 22.483], [7.1, 4.799, 22.863], [5.855, 4.917, 19.336], [9.545, 8.302, 22.906], [7.143, 10.052, 20.903], [7.449, 2.529, 13.545], [0.479, 1.299, 21.376], [8.606, 6.785, 16.91], [5.736, 4.798, 21.384], [0.626, 8.279, 19.251], [3.146, 3.048, 22.48], [1.848, 4.804, 22.859], [3.133, 5.314, 14.705], [7.149, 6.543, 20.901], [3.729, 6.052, 18.225], [7.14, 10.029, 18.65], [4.619, 3.049, 21.09], [4.618, 10.052, 21.098], [9.87, 6.552, 21.093], [1.847, 1.299, 22.849], [9.544, 4.804, 22.909], [1.858, 10.147, 18.806], [3.15, 1.074, 18.219], [8.399, 6.549, 22.486], [5.734, 1.301, 21.388], [9.542, 1.295, 22.904], [8.397, 3.05, 22.491], [8.564, 1.616, 18.271], [1.894, 3.053, 20.897], [1.828, 2.938, 18.654], [3.487, 3.507, 13.712], [7.149, 3.05, 20.905], [0.782, 1.324, 19.364], [9.87, 3.053, 21.101], [8.129, 4.899, 14.441], [9.854, 1.298, 16.664], [9.863, 10.049, 21.088], [7.103, 8.299, 22.855], [8.825, 6.68, 14.9], [1.894, 10.046, 20.896], [1.898, 6.549, 20.896], [7.375, 3.067, 18.818], [7.485, 6.472, 18.681], [4.288, 1.304, 22.909], [4.652, 7.912, 17.559], [3.146, 6.548, 22.484], [3.422, 2.31, 15.551], [4.585, 1.919, 17.02], [1.848, 6.626, 18.755], [5.98, 8.193, 19.162], [0.865, 2.523, 17.015], [0.507, 10.106, 17.359], [0.484, 4.803, 21.382], [1.067, 4.792, 19.138], [1.85, 8.301, 22.853], [8.412, 4.757, 18.842], [7.212, 7.947, 14.555], [8.397, 10.048, 22.485], [7.1, 1.303, 22.864], [9.844, 8.421, 17.424], [8.453, 8.33, 18.928], [4.29, 4.795, 22.904], [0.483, 8.303, 21.378], [5.732, 8.3, 21.384], [5.441, 4.027, 14.638], [6.066, 1.283, 19.156], [5.835, 6.079, 17.121], [9.836, 8.557, 15.286], [6.103, 1.487, 15.556], [5.612, 9.778, 17.18], [4.001, 7.609, 15.711], [4.874, 2.087, 13.211], [6.615, 9.899, 15.416], [0.21, 0.476, 14.891], [8.298, 9.976, 16.919], [1.753, 6.823, 15.097], [3.408, 9.216, 10.747], [4.544, 0.381, 12.666], [3.577, 9.068, 14.514], [6.312, 8.413, 12.784], [5.264, 9.666, 14.106], [5.845, 10.058, 11.658], [4.994, 6.047, 14.826], [3.7, 3.625, 18.025], [0.134, 6.204, 14.326], [1.668, 1.691, 14.949]]}, "structure_after_r2SCAN": {"cell_angstrom": [10.5, 10.5, 28.0], "elements": "O Si Si O O Si Si O O Si O O O O O O Si Si O O O O O Si O O O O O Si O O Si Si Si O O O O O Si O Si O O Si O Si O O O O O O Si Si Si O Si O Si O O O O O Si Si Si O O O O O Hf O O O O O Hf O Hf O Hf O O O O Hf O O O O O Hf O Hf Hf O Hf O O Hf Hf O O O O Hf O O Hf O O Hf Hf O Hf Hf O Hf Hf O O O Hf O O O O Hf O Hf O O Hf Hf O O O O O O O O Sc O O Sc Li Li Li Sc O O Sc O O Li", "tags": "1000100101101101111100110000111110100111001011001001100111001011001001112222122121212212112222211222212112121122122112121111112121122112221111111111111111111111", "positions_angstrom": [[1.957, 5.206, 9.893], [0.858, 0.258, 6.478], [0.683, 7.931, 6.13], [0.767, 7.976, 7.76], [3.94, 4.639, 12.04], [5.648, 7.048, 6.384], [1.409, 3.101, 6.543], [4.009, 6.729, 10.333], [6.904, 7.275, 5.332], [0.288, 9.538, 14.244], [9.077, 2.72, 15.445], [8.52, 2.298, 8.005], [3.076, 8.583, 18.445], [1.748, 8.833, 14.309], [2.857, 6.079, 7.849], [2.834, 0.185, 11.723], [4.924, 4.892, 17.899], [5.996, 2.59, 14.197], [7.678, 7.653, 11.508], [0.337, 1.082, 11.394], [10.346, 3.455, 6.284], [1.143, 9.414, 5.596], [8.341, 0.029, 11.139], [9.917, 10.258, 11.348], [4.306, 6.373, 5.728], [8.108, 4.556, 6.784], [7.948, 8.412, 7.416], [8.141, 2.042, 5.532], [10.142, 9.439, 12.732], [7.595, 2.582, 9.35], [8.866, 5.313, 11.475], [0.987, 7.095, 16.938], [4.781, 5.882, 11.519], [8.178, 8.204, 5.796], [6.846, 10.504, 10.504], [1.36, 10.481, 8.0], [1.685, 6.778, 5.602], [1.986, 2.345, 13.091], [6.559, 9.327, 9.413], [0.058, 3.694, 10.213], [8.206, 0.493, 6.086], [6.148, 6.028, 7.532], [8.672, 3.471, 14.083], [6.993, 0.261, 7.18], [5.957, 3.588, 17.296], [1.914, 1.481, 11.692], [1.627, 2.932, 8.13], [8.802, 3.104, 6.609], [10.336, 9.427, 9.995], [5.395, 8.51, 7.114], [6.852, 3.969, 9.035], [8.345, 2.784, 10.753], [2.136, 8.186, 9.623], [9.749, 0.4, 6.6], [2.838, 5.842, 6.255], [1.556, 3.625, 9.646], [7.738, 6.237, 10.772], [6.263, 5.55, 10.999], [6.639, 9.308, 7.849], [1.596, 1.596, 5.91], [9.434, 3.807, 11.35], [2.412, 4.269, 5.97], [4.973, 6.9, 12.831], [6.578, 1.376, 9.685], [9.667, 7.594, 5.606], [8.064, 9.692, 5.091], [2.678, 6.579, 9.388], [0.899, 9.18, 8.851], [7.376, 5.182, 8.101], [8.133, 6.156, 9.167], [9.786, 3.427, 12.894], [2.371, 2.561, 10.538], [4.652, 6.627, 21.012], [4.322, 8.376, 22.823], [3.173, 10.127, 22.397], [7.13, 4.877, 22.777], [5.856, 5.004, 19.251], [9.575, 8.38, 22.82], [7.173, 10.13, 20.818], [7.427, 2.601, 13.485], [0.509, 1.377, 21.291], [8.624, 6.844, 16.839], [5.766, 4.876, 21.299], [0.638, 8.351, 19.171], [3.176, 3.126, 22.395], [1.878, 4.882, 22.773], [3.133, 5.364, 14.675], [7.179, 6.621, 20.816], [3.738, 6.124, 18.151], [7.157, 10.111, 18.564], [4.649, 3.127, 21.004], [4.648, 10.13, 21.013], [9.9, 6.63, 21.008], [1.877, 1.377, 22.763], [9.574, 4.882, 22.824], [1.876, 10.221, 18.72], [3.149, 1.144, 18.133], [8.429, 6.627, 22.4], [5.764, 1.379, 21.302], [9.572, 1.373, 22.819], [8.427, 3.128, 22.406], [8.555, 1.673, 18.227], [1.924, 3.131, 20.811], [1.822, 3.018, 18.554], [3.463, 3.564, 13.666], [7.179, 3.128, 20.819], [0.789, 1.399, 19.271], [9.9, 3.131, 21.015], [8.119, 4.957, 14.428], [9.85, 1.351, 16.614], [9.894, 10.127, 21.002], [7.133, 8.377, 22.769], [8.825, 6.744, 14.834], [1.924, 10.124, 20.81], [1.928, 6.627, 20.811], [7.379, 3.145, 18.733], [7.49, 6.552, 18.591], [4.318, 1.382, 22.823], [4.656, 7.99, 17.479], [3.176, 6.626, 22.398], [3.402, 2.373, 15.507], [4.587, 1.996, 16.957], [1.867, 6.702, 18.671], [5.99, 8.26, 19.085], [0.859, 2.6, 16.924], [0.527, 10.166, 17.276], [0.515, 4.881, 21.296], [1.088, 4.867, 19.064], [1.88, 8.379, 22.768], [8.407, 4.836, 18.778], [7.209, 8.011, 14.502], [8.427, 10.126, 22.399], [7.13, 1.381, 22.778], [9.863, 8.486, 17.352], [8.464, 8.41, 18.85], [4.32, 4.873, 22.818], [0.513, 8.381, 21.292], [5.762, 8.378, 21.299], [5.428, 4.089, 14.594], [6.063, 1.363, 19.071], [5.837, 6.161, 17.034], [9.828, 8.626, 15.226], [6.092, 1.56, 15.502], [5.639, 9.829, 17.103], [3.996, 7.693, 15.637], [4.852, 2.149, 13.164], [6.636, 9.976, 15.343], [0.187, 0.545, 14.831], [8.314, 10.06, 16.844], [1.761, 6.881, 15.02], [3.36, 9.233, 10.772], [4.522, 0.444, 12.612], [3.572, 9.143, 14.444], [6.299, 8.458, 12.734], [5.268, 9.731, 14.058], [5.79, 10.082, 11.608], [4.988, 6.111, 14.784], [3.703, 3.702, 17.942], [0.131, 6.268, 14.265], [1.629, 1.792, 14.913]]}, "run_times": ["melt and quench of 2 cells with the learned potential PET-MAD, 64 runs (160 atoms): 2,253 to 5,041 s each on 4 vCPUs (AMD EPYC, Intel Xeon).", "r²SCAN relaxation, 128 runs (160 atoms): 98 to 742 s each on 16 vCPUs (AMD EPYC, Intel Xeon).", "HSE06 single point, 4 runs (160 atoms): 437 to 565 s each on 16 vCPUs (AMD EPYC)."]}